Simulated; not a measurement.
{"material": "amorphous Al₂₉Si₂₇B₂₃Ca₂₁ oxide", "family": "silicate glasses and oxynitrides", "design": {"base": "Si", "second": "Al", "second_percent": 29, "third": "Ca", "third_percent": 21, "fourth": "B", "fourth_percent": 23, "nitrogen": 0}, "nominal_atomic_percent": {"Al": 11.46, "B": 9.09, "Ca": 8.3, "O": 60.47, "Si": 10.67}, "method": "One cell of this glass, which learned potentials quenched from the melt and DFT then relaxed. One cell's values scatter about the glass's. Springs kept the hot anions from pairing. So fast a quench leaves more disorder than a real glass has, and the composition may really crystallise or unmix. VASP then calculated the cells in r²SCAN+rVV10 at one k-point, without spin. A cell counts as relaxed if no force is over 0.15 eV/Å. A learned potential proposes how the ions follow a strain or a field, and directions in which it slides are pinned. That can leave one cell's modulus a fifth too high. The moduli are Voigt's averages, an upper bound. Neighbours are counted within 1.32 times the cation's usual distance to its three nearest anions, and their means are over the cations. The mean bond length averages each kind of bond's median. The formation energy is from the elements' crystals and molecules, whose runs had their own cutoff and k-meshes, with no correction. The electrons' responses are plain r²SCAN's. The spectrum is of independent electrons on a finer mesh, with the empty bands raised by HSE06's shift. Tauc's line is fitted where α is 30,000 to 200,000 per cm, and no gap is given where it ends well below the cells' lowest transitions. The index is at 633 nm, from ε∞ in a finite field, with that spectrum's dispersion.", "check_against_measurements": {"summary": "Against measurements on dense films and bulk glasses of oxides and oxynitrides, this method's mean error, and its root-mean-square error in a change, were: density 1% low and 5% (45 cases); Young's modulus 18% low and 21% (29 cases); index 1% high and 3% (34 cases); dielectric constant κ 3% low and 37% (76 cases); Tauc gap 13% low and 23% (31 cases, and 1 with no value). Over amorphous materials of all sorts, they were 1% high and 2% for 50 bond lengths, and 1% high and 13% for 53 coordination numbers. No formation energy or thermal conductivity was compared.", "properties": {"density": {"bar": "met", "least_change_taken_as_resolved": "12%"}, "Young's modulus": {"bar": "missed, with an error in a change of 21% (23% among films), against a bar of 11% and 64% for predicting no change", "least_change_taken_as_resolved": "26%"}, "refractive index": {"bar": "missed, with an error in a change of 4.1% among films, against a bar of 3.5% and 19% for predicting no change", "least_change_taken_as_resolved": "7%"}, "dielectric constant κ": {"bar": "missed, with an error in a change of 37% (45% among films), against a bar of 15% and 90% for predicting no change", "least_change_taken_as_resolved": "45%"}, "Tauc gap": {"bar": "missed, with an error in a change of 23%, against a bar of 9% and 39% for predicting no change", "least_change_taken_as_resolved": "26%"}, "mean bond length": {"bar": "missed, with an error in a change of 2.7% among films, against a bar of 2% and 22% for predicting no change", "least_change_taken_as_resolved": "4%"}, "mean coordination number": {"bar": "missed, with an error in a change of 13% (15% among films), against a bar of 10% and 69% for predicting no change", "least_change_taken_as_resolved": "17%"}}}, "atoms_in_the_cell": {"Al": 11, "B": 9, "Ca": 8, "O": 60, "Si": 11}, "density_g_per_cm3": 2.612, "youngs_modulus_gpa": 70.571, "mean_coordination": 4.308, "mean_bond_length_angstrom": 1.859, "formation_energy_ev_per_atom": -3.026, "static_dielectric_constant": 7.07, "refractive_index": 1.585, "tauc_gap_ev": 6.595, "bulk_modulus_gpa": 44.931, "shear_modulus_gpa": 28.497, "electronic_dielectric_constant": 2.478, "hse06_gap_between_levels_at_gamma_ev": 5.539, "failures": [], "structure_from_the_learned_potential": {"cubic_cell_side_angstrom": 10.811, "positions_angstrom": {"Al": [[9.28, 3.621, 6.202], [4.062, 7.814, 9.593], [5.615, 6.313, 4.157], [7.422, 1.028, 3.154], [4.58, 1.628, 7.467], [9.315, 2.626, 0.855], [4.302, 6.377, 7.128], [10.616, 6.413, 1.495], [1.457, 4.527, 6.772], [4.072, 8.804, 3.301], [10.679, 6.632, 5.683]], "B": [[1.918, 6.931, 0.24], [0.103, 4.186, 2.589], [9.959, 0.583, 1.969], [2.868, 2.662, 5.264], [2.743, 4.345, 8.73], [2.635, 4.452, 0.371], [6.051, 5.774, 9.326], [0.11, 4.265, 10.617], [4.174, 1.429, 10.267]], "Ca": [[1.13, 1.665, 9.788], [10.334, 9.348, 0.288], [1.068, 9.689, 3.864], [9.082, 5.563, 8.893], [5.941, 4.265, 0.969], [4.459, 1.116, 2.617], [7.68, 0.982, 7.772], [1.682, 9.069, 8.312]], "O": [[3.171, 9.805, 2.092], [1.811, 3.45, 5.483], [0.965, 7.628, 0.952], [3.519, 1.987, 6.197], [5.738, 5.473, 7.896], [6.647, 6.459, 5.542], [9.694, 1.955, 6.789], [3.392, 3.723, 1.478], [5.845, 2.767, 7.95], [0.683, 0.331, 8.09], [7.412, 0.448, 9.867], [10.413, 10.212, 2.346], [10.493, 4.89, 6.733], [1.615, 3.657, 8.39], [6.335, 2.437, 3.348], [2.466, 5.807, 0.79], [10.265, 1.108, 0.698], [3.342, 2.644, 3.903], [10.736, 7.913, 4.329], [8.319, 3.441, 4.742], [8.105, 8.346, 4.345], [8.012, 4.127, 7.372], [8.271, 7.728, 7.085], [3.935, 7.898, 7.846], [2.677, 7.962, 4.029], [6.212, 8.929, 6.002], [3.398, 4.319, 9.922], [3.749, 1.31, 8.999], [1.336, 3.776, 0.194], [6.299, 4.934, 3.289], [7.064, 5.13, 9.882], [9.247, 7.297, 2.129], [7.588, 2.628, 0.636], [2.359, 7.383, 9.845], [5.262, 6.635, 9.968], [9.763, 3.883, 1.959], [9.252, 6.093, 4.75], [4.157, 9.303, 10.478], [2.972, 5.267, 3.488], [4.166, 6.3, 5.367], [10.542, 5.589, 10.703], [9.322, 10.18, 7.123], [7.105, 0.218, 4.643], [4.617, 10.218, 4.295], [6.534, 0.442, 1.685], [5.337, 2.003, 10.721], [5.223, 7.575, 3.078], [5.918, 3.91, 5.652], [5.596, 0.397, 6.766], [1.095, 3.255, 2.844], [0.409, 5.485, 2.817], [9.034, 1.359, 2.627], [0.029, 7.872, 7.015], [0.541, 0.202, 5.45], [10.008, 3.37, 10.116], [3.102, 5.136, 7.621], [1.6, 10.077, 10.511], [3.378, 0.921, 0.487], [9.65, 8.394, 9.222], [1.592, 6.104, 5.659]], "Si": [[10.578, 0.536, 6.77], [2.727, 6.445, 4.552], [2.621, 3.791, 2.94], [3.001, 10.083, 0.471], [7.376, 7.855, 5.715], [5.844, 10.372, 5.389], [9.525, 8.62, 7.655], [6.796, 1.241, 0.264], [6.81, 3.704, 4.263], [6.417, 4.059, 7.191], [9.301, 7.392, 3.753]]}}, "structure_relaxed_by_dft": {"cubic_cell_side_angstrom": 10.804, "positions_angstrom": {"Al": [[9.27, 3.623, 6.139], [4.071, 7.844, 9.558], [5.632, 6.329, 4.157], [7.407, 1.038, 3.149], [4.554, 1.598, 7.483], [9.296, 2.597, 0.896], [4.285, 6.368, 7.129], [10.621, 6.396, 1.525], [1.451, 4.519, 6.769], [4.07, 8.808, 3.309], [10.689, 6.62, 5.652]], "B": [[1.943, 6.903, 0.28], [0.107, 4.174, 2.621], [9.959, 0.589, 2.002], [2.852, 2.611, 5.278], [2.726, 4.342, 8.742], [2.646, 4.41, 0.391], [6.051, 5.766, 9.29], [0.13, 4.229, 10.652], [4.141, 1.432, 10.287]], "Ca": [[1.117, 1.623, 9.782], [10.285, 9.3, 0.384], [1.119, 9.705, 3.877], [9.107, 5.278, 8.922], [5.922, 4.249, 0.965], [4.455, 1.116, 2.593], [7.685, 0.982, 7.715], [1.543, 9.028, 8.414]], "O": [[3.164, 9.779, 2.089], [1.81, 3.425, 5.496], [0.984, 7.604, 0.99], [3.496, 1.921, 6.205], [5.737, 5.46, 7.86], [6.692, 6.458, 5.524], [9.693, 1.987, 6.744], [3.412, 3.683, 1.497], [5.805, 2.762, 7.932], [0.703, 0.366, 8.029], [7.387, 0.474, 9.812], [10.404, 10.219, 2.414], [10.476, 4.878, 6.695], [1.565, 3.693, 8.412], [6.316, 2.452, 3.293], [2.458, 5.759, 0.825], [10.263, 1.089, 0.715], [3.34, 2.601, 3.915], [10.769, 7.911, 4.296], [8.31, 3.454, 4.682], [8.138, 8.401, 4.37], [7.986, 4.064, 7.322], [8.22, 7.835, 7.129], [3.897, 7.892, 7.82], [2.698, 7.947, 4.049], [6.15, 8.905, 5.933], [3.404, 4.295, 9.925], [3.718, 1.327, 9.018], [1.349, 3.721, 0.214], [6.291, 4.953, 3.264], [7.05, 5.096, 9.857], [9.255, 7.317, 2.124], [7.578, 2.628, 0.62], [2.393, 7.361, 9.882], [5.27, 6.65, 9.917], [9.775, 3.879, 1.954], [9.238, 6.125, 4.745], [4.13, 9.343, 10.436], [2.984, 5.239, 3.499], [4.19, 6.273, 5.367], [10.558, 5.56, 10.729], [9.35, 10.222, 6.987], [7.064, 0.265, 4.654], [4.576, 10.242, 4.287], [6.568, 0.418, 1.67], [5.312, 1.984, 10.757], [5.237, 7.595, 3.084], [5.898, 3.887, 5.611], [5.575, 0.367, 6.792], [1.103, 3.241, 2.861], [0.402, 5.475, 2.866], [9.016, 1.392, 2.614], [0.004, 7.856, 6.961], [0.588, 0.321, 5.366], [9.996, 3.347, 10.138], [3.103, 5.113, 7.618], [1.548, 10.064, 10.547], [3.329, 0.926, 0.506], [9.847, 8.645, 9.153], [1.604, 6.083, 5.661]], "Si": [[10.606, 0.589, 6.701], [2.746, 6.424, 4.559], [2.637, 3.761, 2.959], [2.97, 10.077, 0.477], [7.374, 7.879, 5.719], [5.804, 10.379, 5.386], [9.539, 8.686, 7.594], [6.789, 1.236, 0.248], [6.793, 3.711, 4.221], [6.383, 4.04, 7.157], [9.308, 7.433, 3.753]]}}, "run_times": ["melt and quench on the learned potential PET-MAD-S 1.6 (with VASP's single points, to correct its pressure), 6 runs (96 to 99 atoms): 4,585 to 6,387 s each on 4 vCPUs (AMD EPYC, Intel Xeon).", "r²SCAN+rVV10 relaxation in VASP, 6 runs (96 to 99 atoms): 367 to 2,418 s each on 16 vCPUs (AMD EPYC).", "r²SCAN response to a field in VASP, 4 runs (96 to 99 atoms): 1,032 to 2,149 s each on 16 vCPUs (AMD EPYC).", "r²SCAN+rVV10 force constants in VASP, 4 runs (96 to 99 atoms): 614 to 734 s each on 16 vCPUs (AMD EPYC, Intel Xeon).", "r²SCAN+rVV10 elastic constants in VASP, 6 runs (96 to 99 atoms): 733 to 1,232 s each on 16 vCPUs (AMD EPYC, Intel Xeon).", "HSE06 levels in VASP, 4 runs (96 to 99 atoms): 104 to 177 s each on 16 vCPUs (AMD EPYC, Intel Xeon).", "r²SCAN optical spectrum in VASP, 4 runs (96 to 99 atoms): 428 to 690 s each on 16 vCPUs (AMD EPYC, Intel Xeon).", "r²SCAN response to a field in VASP (again, by damped steps, as the Born charges had missed their sum rule) (96 atoms): 2,005 s on 16 vCPUs (AMD EPYC)."]}